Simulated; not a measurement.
{"formula": "K3MoCl6", "space_group": "P2_1/c", "property": "Bader charges", "method": {"name": "r²SCAN+U+rVV10 (U = 2.7 eV on Mo), with Bader's analysis of the density", "program": "our DFT code", "known_error": "In our tests on over 100 crystals, our DFT code's and VASP's mean charges of an element differed by 0.01 e in the median, and by about 0.3 e at most, in perchlorates, where our DFT code's match a calculation with all the electrons."}, "notes": ["A Bader charge is not an oxidation state: in a salt it's usually smaller, and in an alloy it also counts how the atoms share the space.", "Our own script averages the atoms' charges, and gives any maximum of the density on a bond between two like atoms of a non-metal or metalloid to those atoms.", "The remaining notes are on the crystal's structure and ground state.", "r²SCAN+U+rVV10 can choose the wrong magnetic order, or give one to a crystal that really has none."], "caution": "The crystal's structure or ground state is in some doubt; see the notes after the results.", "structure": {"cell": {"a": 12.629, "b": 7.528, "c": 11.953, "beta": 108.36}, "sites": [["K", "4e", 0.0947, 0.0549, 0.355], ["K", "4e", 0.317, 0.5681, 0.2644], ["K", "4e", 0.3181, 0.0706, 0.1143], ["Mo", "2a", 0, 0, 0], ["Mo", "2d", 0.5, 0, 0.5], ["Cl", "4e", 0.0947, 0.2244, 0.5999], ["Cl", "4e", 0.1215, 0.0022, 0.8752], ["Cl", "4e", 0.1317, 0.6818, 0.6524], ["Cl", "4e", 0.3473, 0.7021, 0.0057], ["Cl", "4e", 0.3507, 0.2094, 0.3931], ["Cl", "4e", 0.5004, 0.1357, 0.6895]], "relaxed_in": "r²SCAN+U+rVV10 (U = 2.7 eV on Mo)", "starting_structure": "a calculated one from the Materials Project"}, "values": {"mean_charges_e": {"K": 0.87, "Mo": 1.75, "Cl": -0.73}, "mean_basin_volumes_Å3": {"K": 21.0, "Mo": 14.0, "Cl": 31.6}}, "ground_state": {"method": "r²SCAN+U+rVV10", "program": "our DFT code", "energy_above_hull_meV_per_atom": 0, "magnetic_order": "antiferromagnetic"}, "notes_on_the_results": {"notes": ["The remaining notes are on the crystal's structure and ground state.", "Only estimates put some other structures of this formula higher, so one may still be lower. They rest partly on a stored DFT result in our DFT code's r²SCAN+U, shifted by a fit to the scale of our DFT code's r²SCAN+U+rVV10, and partly on a structure that a learned potential relaxed, and DFT didn't.", "The spins lie 7.1 Å or more apart and hardly couple, so they would be paramagnetic at all but the lowest temperatures.", "The gap in r²SCAN+U+rVV10 may be too narrow, but a U on Mo or W can also open a gap in a crystal that is really a metal."]}, "run_times": {"this_property": ["Our DFT code, r²SCAN+U+rVV10 single point with Bader charges (40 atoms, 36 k-points, spin-polarised): 2.0 min on 16 vCPUs (AMD EPYC)."]}}